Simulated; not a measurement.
{"formula": "NaTlCeF6", "space_group": "P-31c", "property": "effective masses", "method": {"name": "r²SCAN without spin–orbit coupling or phonons, as the bare bands' conductivity masses, averaged over each edge's carriers at 300 K", "program": "The DFT code and BoltzTraP2 26.3.1"}, "notes": ["A carrier's mass is the harmonic mean over directions.", "The distance to the next band is the least at one k-point, among the states within 0.1 eV of the edge.", "Spin–orbit coupling on its heavy atoms can change the masses markedly.", "Values are capped at 50 mₑ. A heavier mass is only rough, and the interpolation's noise can make it far too light.", "The remaining notes are on the crystal's structure and ground state.", "Without spin–orbit coupling, the gap in r²SCAN of a halide of Tl or Pb is typically about 10% too narrow."], "caution": "Some of these results are doubtful; see the notes after them.", "values": {"electron_mass_mₑ": "over 50", "electron_masses_by_direction_mₑ": {"in the ab plane": "over 50", "along c": "over 50"}, "electron_density_of_states_mass_mₑ": "over 50", "conduction_bottom_at": "Γ", "distance_to_the_next_conduction_band_eV": 0.0, "hole_mass_mₑ": 6.8, "hole_masses_by_direction_mₑ": {"in the ab plane": 15, "along c": 3.2}, "hole_density_of_states_mass_mₑ": 6.3, "effective_density_of_valence_states_at_300_K_per_cm3": 4e+20, "valence_top_at": "Γ", "distance_to_the_next_valence_band_eV": 0.0}, "structure": {"cell": {"a": 6.062, "c": 11.243}, "sites": [["Na", "2c", "1/3", "2/3", 0.25], ["Tl", "2b", 0, 0, 0], ["Ce", "2d", "2/3", "1/3", 0.25], ["F", "12i", 0.0169, 0.3804, 0.647]], "relaxed_in": "r²SCAN", "starting_structure": "a calculated one from the Alexandria database"}, "ground_state": {"method": "r²SCAN", "program": "dft", "energy_above_hull_meV_per_atom": 66, "magnetic_order": "none"}, "notes_on_the_results": {"notes": ["Electrons, whose edge lies at Γ: 14000 mₑ in the ab plane and 5300 along c, with a harmonic mean of 9100. Their density-of-states mass, with all bands and valleys, is 52 mₑ. At the edge's own wavevector, the next band lies 0.01 eV higher. Among the states within 0.1 eV of the edge, that vertical distance falls to zero.", "The conduction band may be cerium's 4f, which r²SCAN misplaces.", "A check of the slopes at some points suggests that the interpolation makes the electrons about 9% too light."], "on_the_method": {"known_error": "We have no test on bands as narrow as its electrons' and holes', whose masses depend strongly on the functional, and whose real carriers often hop as small polarons."}}, "run_times": {"this_property": ["r²SCAN single point with band energies, 2 runs (18 atoms, 32 k-points): 13 s (bands at 12 k-points) and 21 s (bands at 28 k-points) on 4 vCPUs (Intel Xeon).", "r²SCAN single point with band energies, 4 runs (18 atoms, 32 k-points): from 11 s (bands at 113 k-points) to 30 s (bands at 320 k-points) on 16 vCPUs (Intel Xeon), summing to 80 s.", "BoltzTraP2, band interpolation and Boltzmann transport (18 atoms, 10 bands, 194 irreducible k-points): 12 s on 4 vCPUs (AMD EPYC).", "Together these used 24 vCPU-minutes."]}}